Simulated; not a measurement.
{"formula": "LaSbS2Br2", "space_group": "P2_1/c", "property": "point defect", "of": {"defect": "Te on Sb's site", "site": ["Sb", "4e", 0.2328, 0.0464, 0.9569]}, "method": {"name": "HSE06 supercell at one k-point, with the atoms held where r²SCAN+rVV10 left them after a search in PBEsol, and corrected for its size", "program": "VASP 6.6.1, with our DFT code for the band gap and the permittivities, and pydefect 0.10.1 for the correction"}, "notes": ["Charges from +1 to −1 were calculated, in a supercell of 96 atoms whose images lie 12.7 Å apart. There, at one mean-value k-point, away from Γ, VASP relaxed 13 defect structures with PBEsol, and then, with r²SCAN+rVV10, the best at each charge that the defect held. A relaxation stops, often at its first step in the second functional, once it is predicted to gain under 4 meV more in the first or 8 meV in the second, and that gain is counted. One that runs out of steps may have up to 50 meV left. The size correction (after Kumagai and Oba) uses a static permittivity of 9.7 to 13.4 by axis. Of two sites it is on the one that is lowest at a charge of +1, by 0.09 eV in PBEsol. Its other charges were started only there, and on another site its levels may differ.", "Only the nearest neighbours are listed, so longer bonds may be left out.", "The remaining notes are on the crystal's structure and ground state.", "The gap in r²SCAN+rVV10 is typically 20 to 30% too narrow, by our tests."], "caution": "Some of these results are doubtful; see the notes after them.", "structure": {"cell": {"a": 8.796, "b": 9.226, "c": 17.235, "beta": 104.43}, "sites": [["La", "4e", 0.1125, 0.1307, 0.2354], ["La", "4e", 0.3775, 0.6239, 0.256], ["Sb", "4e", 0.2277, 0.6584, 0.9462], ["Sb", "4e", 0.2328, 0.0464, 0.9569], ["S", "4e", 0.0287, 0.6498, 0.4492], ["S", "4e", 0.1613, 0.6699, 0.8017], ["S", "4e", 0.1644, 0.0703, 0.8121], ["S", "4e", 0.4262, 0.6481, 0.4483], ["Br", "4e", 0.0532, 0.617, 0.1261], ["Br", "4e", 0.3375, 0.5668, 0.6573], ["Br", "4e", 0.3419, 0.1801, 0.6647], ["Br", "4e", 0.4223, 0.1208, 0.3685]], "relaxed_in": "r²SCAN+rVV10", "starting_structure": "a measured one from the Crystallography Open Database"}, "values": {"host_band_gap_eV": 2.99, "stable_charges": [1, 0, -1], "transition_levels": [{"charges": "+1/0", "above_valence_band_eV": 1.58, "below_conduction_band_eV": 1.41}, {"charges": "0/-1", "above_valence_band_eV": 1.74, "below_conduction_band_eV": 1.25}]}, "ground_state": {"method": "r²SCAN+rVV10", "program": "our DFT code", "energy_above_hull_meV_per_atom": 0, "magnetic_order": "none"}, "notes_on_the_results": {"notes": ["VASP then ran HSE06 on three of the defect's structures and on the perfect cell, with the atoms held. Those are the states that were stable in r²SCAN or might become so, and the hybrid hasn't tested any other charge. The valence-band top is the perfect cell's highest level, moved by r²SCAN's step from its k-point to the true top, and the gap of 3.0 eV is HSE06's by our DFT code. These values leave out spin–orbit coupling, which narrows the ground state's gap by 0.07 eV.", "As the Fermi level rises through the gap, the defect's charge goes from +1 to 0, then −1. (+1/0) lies 1.58 eV above the valence-band top and 1.41 eV below the conduction-band bottom. (0/−1) lies 1.74 eV above the valence-band top and 1.25 eV below the conduction-band bottom.", "Counting from the valence-band top, the study from r²SCAN+rVV10's energies, in the same gap, has (+1/0) at 1.53 eV; (0/−1) at 1.75 eV.", "At a charge of +1, it has 3 S at 2.37 to 2.45 Å, where Sb had 3 S at 2.43 to 2.53 Å. At a charge of 0, with one unpaired electron and 55% of the atoms' spin on one Te, it has 2 S at 2.36 Å, where Sb had 3 S at 2.43 to 2.53 Å (of which 1 S is now 2.95 Å away), and lies 0.3 Å off the site. At a charge of −1, it has 2 S at 2.37 to 2.42 Å, where Sb had 3 S at 2.43 to 2.53 Å (of which 1 S is now 3.50 Å away), and lies 0.9 Å off the site.", "The charge 0 is stable by only 0.08 eV, which is within this method's error, so it may not be stable at all. HSE06 often makes so wide a gap too narrow, by a few tenths of an eV or, in the widest, by over 2 eV, so levels may lie further from one edge or both than is given, and one just inside the true gap may be missed."], "on_the_method": {"known_error": "Twenty donors' levels were 0.13 eV from measured ones on average, but the eight deeper than 0.1 eV were 0.3 off and the worst 1.2."}}, "run_times": {"this_property": ["Our DFT code, r²SCAN single point, 2 runs (48 atoms): 24 s (36 k-points) and 37 s (12 k-points) on 16 vCPUs.", "Our DFT code, r²SCAN single point with band energies, 2 runs (48 atoms, 12 k-points): 36 s (bands at 38 k-points) and 37 s (bands at 37 k-points) on 16 vCPUs (AMD EPYC).", "Our DFT code, HSE06 single point with band energies (48 atoms, 4 k-points, bands at 3 k-points): 15 min on 32 vCPUs (Intel Xeon).", "Our DFT code, r²SCAN single point with band energies (48 atoms, 16 k-points, bands at 4 k-points): 39 s on 16 vCPUs (Intel Xeon).", "Our DFT code, r²SCAN DFPT Γ-point phonons, permittivity and Born charges with their ground state (48 atoms, 12 k-points, further k-points of its own for the field's response): 15 min on 16 vCPUs (Intel Xeon).", "pydefect, finite-size charge corrections, 14 runs: 2 to 3 s each on 4 vCPUs, summing to 31 s.", "Its runs, timed or not, include those on the perfect crystal, and the semilocal search for the defect's structures."]}}